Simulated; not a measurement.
{"formula": "LuCoGe2", "space_group": "Cmcm", "property": "phonon-limited electrical resistivity", "method": {"name": "An attempt at harmonic phonons and their coupling to the electrons by linear response in r²SCAN, without spin–orbit coupling", "program": "dft", "known_error": "In our tests, several metals that have been made had an imaginary phonon in PBEsol, and of the 48 that didn't, three had one in r²SCAN."}, "notes": ["The remaining notes are on the crystal's structure and ground state.", "A real form can lie above another if it is made at high pressure or temperature. DFT can also misrank two forms, as r²SCAN puts rutile above anatase, and hcp Co above bcc.", "r²SCAN puts the magnetic metals Cr, Fe and Co too low in energy beside many of their compounds, so one that has been made can seem unstable, most of all where that element is among its competing phases."], "caution": "The crystal's structure or ground state is in some doubt; see the notes after the results.", "structure": {"cell": {"a": 4.035, "b": 16.531, "c": 4.052}, "sites": [["Lu", "4c", 0, 0.1114, 0.25], ["Co", "4c", 0, 0.3213, 0.25], ["Ge", "4c", 0, 0.4557, 0.25], ["Ge", "4c", 0, 0.7493, 0.25]], "relaxed_in": "r²SCAN", "starting_structure": "a calculated one from the Materials Project"}, "values": {"resistivity_300K_microohm_cm": null}, "ground_state": {"method": "r²SCAN", "program": "dft", "energy_above_hull_meV_per_atom": 51, "magnetic_order": "none"}, "notes_on_the_results": {"notes": ["No value is given. In r²SCAN it has an imaginary harmonic phonon, of 3.2i meV at q = (0, 1, 0) in the reciprocal axes of the cell that is given. The crystal may distort, or be held by its atoms' own motion, or the functional may be wrong. A mode this small can also come from too few k-points. In that phonon, Ge has 66% of the atoms' mean square displacement, Lu 23% and Co 10%. That displacement is 100% along a. Of the mean square motion between Ge and its nearest neighbours (Co), nearly all is across the bonds. There were 2 runs, in which the phonons' mesh, the k-points and the Fermi surface's mesh stood for supercells of the following widths. At 12, 36 and 97 Å, some phonons came out imaginary between the calculated wavevectors. At 17, 34 and 103 Å, a calculated phonon was imaginary, at 3.2i meV.", "The remaining notes are on the crystal's structure and ground state.", "Another structure of this formula, one built by analogy with a form of LuNiGe₂, in space group Immm, lies 41 meV per atom below the crystal."]}, "run_times": {"this_property": ["r²SCAN single point, 2 runs (8 atoms): 14 s (72 k-points) and 42 s (630 k-points) on 4 vCPUs (Intel Xeon).", "r²SCAN relaxation (8 atoms, 270 k-points, 5 steps): 13 s on 16 vCPUs (Intel Xeon).", "r²SCAN DFPT electron–phonon coupling with its ground state, Boltzmann resistivity and Eliashberg equations, completed despite an imaginary phonon (8 atoms, 405 k-points, 15-point q-mesh, 7,680-point fine k- and q-mesh): 29 min on 60 vCPUs (Intel Xeon).", "r²SCAN DFPT electron–phonon coupling with its ground state, Boltzmann resistivity and Eliashberg equations, stopped early after an imaginary phonon (8 atoms, 288 k-points, 36-point q-mesh): 6.2 min on 60 vCPUs (Intel Xeon).", "Together these used 35 vCPU-hours."]}}